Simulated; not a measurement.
{"material": "amorphous Zr₅₄Nb₄₆", "nominal_atomic_percent": {"Nb": 46.0, "Zr": 54.0}, "how_its_cells_were_made": "The learned potential PET-MAD-S 1.6 cooled 6 melts of about 100 atoms (starting temperature 2000 to 2200 K) at 16 to 150 K/ps, with its pressure corrected to DFT's, to 45% of their starting temperature, and then to 300 K in a few ps. VASP, in r²SCAN at one k-point, without spin, then relaxed each glass's atoms and volume at 0 K. So fast a quench leaves more disorder than a real glass has, and the composition may really crystallise or unmix.", "cell": "Number 2 of 6. One cell's values scatter about the glass's.", "atoms_in_the_cell": {"Nb": 46, "Zr": 54}, "structure": {"method": "A learned potential's quench, relaxed in r²SCAN by VASP.", "cubic_cell_side_angstrom": 12.786, "positions_angstrom": {"Nb": [[11.07, 10.15, 7.23], [5.33, 4.42, 10.16], [8.9, 2.41, 1.73], [11.8, 7.01, 2.22], [1.57, 0.95, 5.99], [8.74, 7.59, 11.27], [1.34, 12.55, 11.95], [9.47, 4.92, 7.06], [6.08, 8.11, 3.81], [2.75, 10.97, 0.79], [5.4, 11.0, 4.69], [9.17, 1.47, 8.63], [7.54, 12.15, 9.61], [2.73, 4.83, 8.82], [1.94, 0.03, 8.81], [0.98, 2.65, 8.13], [4.39, 6.06, 4.82], [11.45, 11.5, 12.16], [12.12, 12.13, 4.89], [3.0, 10.36, 10.84], [3.9, 6.77, 2.26], [10.74, 3.67, 12.65], [0.17, 5.34, 7.46], [4.47, 9.59, 2.31], [0.92, 1.68, 3.48], [6.02, 10.7, 7.75], [7.36, 10.5, 2.26], [2.74, 5.52, 11.45], [9.47, 8.07, 6.32], [2.59, 1.01, 1.76], [5.77, 2.32, 2.37], [3.75, 11.89, 6.67], [11.07, 3.46, 8.5], [1.48, 6.13, 0.96], [2.64, 6.96, 7.03], [9.65, 12.13, 1.54], [4.98, 12.34, 2.28], [7.57, 9.74, 5.56], [1.72, 8.6, 2.25], [7.47, 6.11, 5.57], [6.13, 6.2, 11.85], [5.49, 10.85, 12.59], [3.06, 9.71, 8.28], [5.06, 5.31, 7.29], [11.01, 9.06, 10.67], [10.25, 11.81, 9.56]], "Zr": [[6.46, 5.27, 2.44], [0.61, 9.14, 12.48], [3.05, 8.8, 4.93], [7.55, 0.35, 3.79], [7.13, 0.42, 0.52], [6.38, 1.79, 10.33], [8.5, 10.64, 11.92], [4.1, 2.24, 7.83], [10.64, 1.19, 3.54], [1.03, 10.8, 6.6], [11.82, 0.42, 7.52], [3.71, 8.13, 12.53], [9.04, 2.23, 5.88], [2.31, 11.5, 3.8], [8.87, 7.6, 3.34], [11.1, 6.18, 5.1], [7.24, 3.58, 8.06], [4.13, 1.19, 4.61], [1.2, 7.52, 9.87], [1.23, 6.24, 4.19], [6.05, 3.48, 5.12], [7.3, 3.57, 12.61], [12.45, 9.07, 4.33], [12.61, 11.3, 2.03], [9.08, 4.54, 10.44], [0.26, 10.71, 9.62], [9.39, 1.12, 11.62], [10.32, 9.04, 0.96], [1.29, 3.27, 0.35], [3.16, 3.87, 2.96], [9.87, 10.5, 3.93], [4.33, 3.96, 0.32], [12.78, 8.06, 7.09], [9.04, 11.99, 6.62], [8.6, 9.45, 8.75], [6.47, 0.69, 6.91], [4.57, 12.37, 9.58], [11.98, 1.29, 0.84], [4.23, 0.8, 12.42], [12.29, 1.34, 10.47], [7.39, 6.65, 8.82], [12.06, 4.15, 2.52], [6.84, 8.19, 0.78], [0.16, 4.42, 10.43], [2.44, 3.94, 5.88], [9.17, 5.86, 0.9], [10.72, 6.75, 8.94], [11.73, 6.43, 12.1], [2.71, 2.45, 10.57], [4.28, 7.29, 9.52], [9.14, 4.35, 3.71], [12.07, 3.14, 5.57], [5.49, 8.19, 6.8], [6.04, 9.29, 10.46]]}}, "density": {"method": "The volume that VASP's r²SCAN gave after the learned potential's quench.", "known_error": "Against 31 measured amorphous metals it was 3% high on average, and its root-mean-square error in a change was 9%.", "g_per_cm3": 7.31}, "resistivity": {"method": "Calculated by the Kubo–Greenwood formula, in r²SCAN without spin, by our plane-wave PAW DFT code, at 500 eV on a shifted 3×3×3 mesh. The formula's delta function is broadened to a half-width of 0.1 eV at 1/e of its height. The conductivity is averaged over the axes. The structure is VASP's relaxed one, with no thermal motion, so the temperature enters only by the Fermi function. Spin–orbit coupling, localisation beyond the cell, and a real sample's impurities, voids and surfaces are left out.", "known_error": "It narrowly missed our bar on 93 measured amorphous metals with under 40% of Mn, Fe and Co. It was about 10% low on average, and the root-mean-square error of the logarithm was 26% (32% among films), against 53% for one constant. By a split made afterwards, the 71 that are based on transition metals give 21% against 28%, with 83% of clearly different pairs in the right order, where our bar is 85%. All ten that measure over 300 µΩ cm came out at 0.4 to 0.7 of that. Only one of the 93 held nitrogen, and none was a boride or phosphide of an early transition metal.", "at_300_k_microohm_cm": 125.0, "at_other_broadenings_microohm_cm": {"0.05 eV": 123.0, "0.2 eV": 123.0, "0.4 eV": 117.0}, "notes_on_the_results": {"cautions": ["Among the checked alloys that were calculated at 100 to 200 µΩ cm, one constant did as well as this method (22%), so a small difference from another such alloy may not be real."]}}, "density_of_states": {"method": "Our sums over the same levels, in r²SCAN without spin, by our plane-wave PAW DFT code, each broadened by exp(−x²/s²) with s = 0.15 eV, and counting both spins.", "known_error": "It wasn't checked against measurements. A measured Sommerfeld coefficient is larger than the bare one, by the electrons' coupling to vibrations and spins.", "at_the_fermi_level_per_ev_and_atom": 1.1}, "run_times": ["r²SCAN ground state and Kubo–Greenwood sums in our DFT code (100 atoms): 386 s on 16 vCPUs (AMD EPYC)."]}